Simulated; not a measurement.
{"formula": "Li", "space_group": "Im-3m", "property": "the elastic constants, and the bulk, shear and Young's moduli", "method": {"name": "small strains, starting from the crystal as relaxed in PBE+D3", "program": "our DFT code", "run_in": "PBE+D3", "as_run": ["Our DFT code strained the relaxed crystal, in PBE+D3."], "by_quantity": ["elastic constant C₁₁, elastic constant C₁₂, elastic constant C₁₃, elastic constant C₃₃, elastic constant C₄₄, elastic constant C₆₆: PBE+D3; from a calculation that gave no moduli"], "in_general": "The cell is strained slightly along each independent direction, its atoms are relaxed, and the elastic constants are read from the stresses, in the ground state's own method and magnetic order. The moduli are Hill's means for a dense polycrystal at 0 K. They say how a perfect crystal gives at first, and nothing of when it yields or breaks. Our DFT code, VASP or ABINIT gives the forces and stresses, and our own scripts fit the constants to them. Outside our DFT code they also relax the atoms, and they correct VASP's stress for its cutoff."}, "notes": ["Our DFT code strained the relaxed crystal, in PBE+D3."], "caution": "Some of these results are doubtful; see the notes after them.", "structure": {"cell": {"a": 3.322}, "sites": [["Li", "2a", 0, 0, 0]], "relaxed_in": "PBE+D3", "starting_structure": "a measured one from the Crystallography Open Database"}, "values": {"bulk_modulus_in_GPa": null, "shear_modulus_in_GPa": null, "Young's_modulus_in_GPa": null}, "notes_on_the_results": {"notes": ["Elastic constants in GPa (atoms relaxed under strains of about 2%): C₁₁ = 16.2, C₁₂ = 15.3, C₄₄ = 11.7.", "Hill's mean would give a bulk modulus of 15.6 GPa and a shear modulus of 4.1 GPa. Those may be far off, and don't count as results, since a strain in the proportions ε₁ = ε₂ = −0.5, ε₃ = 1 costs too little to tell whether the crystal is mechanically stable."]}, "run_times": {"this_calculation": ["Our DFT code, PBE+D3 relaxation in a fixed cell for the elastic constants, 2 runs (1 atom, 28×28×28 k-mesh, 1 step): 4 s each on 4 vCPUs (AMD EPYC)."]}}